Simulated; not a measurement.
{"formula": "LuCuS2", "space_group": "P3m1", "property": "elastic stiffness", "method": {"name": "r²SCAN, from the stresses under strains of about 1% with the atoms relaxed, at 0 K", "program": "dft", "known_error": "In our tests of r²SCAN on semiconductors and insulators without moments, the bulk modulus was typically 6% from the measured one (167 crystals), and the shear modulus 4%, mostly too high (57)."}, "notes": ["The constants are the independent ones, in Voigt's notation, with x along a and y in the plane of a and b.", "The first three moduli are a polycrystal's, as Hill's means of Reuss's and Voigt's bounds, and they give the sound speeds and the Debye temperature. The hydrostatic bulk modulus is a single crystal's, in the limit of zero pressure. The minimum conductivity is Cahill's estimate of what vibrations alone would carry in the same solid fully disordered, at high temperature, and isn't the crystal's.", "An elastically stable crystal can still have unstable vibrations.", "The remaining notes are on the crystal's structure and ground state.", "r²SCAN puts Cu's and Ag's filled d levels too high, so such a compound's gap is typically 0.6 to 1.1 eV too narrow, and can close."], "structure": {"cell": {"a": 3.839, "c": 6.069}, "sites": [["Lu", "1a", 0, 0, 0], ["Cu", "1b", "1/3", "2/3", 0.3935], ["S", "1b", "1/3", "2/3", 0.7696], ["S", "1c", "2/3", "1/3", 0.267]], "relaxed_in": "r²SCAN", "starting_structure": "a calculated one from the Materials Project"}, "values": {"bulk_modulus_GPa": 84.0, "shear_modulus_GPa": 39.7, "young_modulus_GPa": 103, "poisson_ratio": 0.3, "elastically_stable": true, "elastic_constants_GPa": {"C11": 153, "C12": 51.9, "C13": 48.5, "C33": 153, "C44": 28.7, "C14": 8.8}, "density_g_per_cm3": 6.49, "hydrostatic_bulk_modulus_GPa": 84.0, "bulk_modulus_bounds_GPa": [84.0, 84.0], "shear_modulus_bounds_GPa": [37.2, 42.2], "universal_anisotropy_index": 0.67, "bulk_over_shear_modulus": 2.12, "young_moduli_along_x_y_z_GPa": [123, 123, 130], "linear_compressibilities_along_x_y_z_per_TPa": [3.93, 3.93, 4.05], "longitudinal_sound_speed_km_per_s": 4.6, "transverse_sound_speed_km_per_s": 2.47, "mean_sound_speed_km_per_s": 2.76, "debye_temperature_K": 306, "minimum_lattice_thermal_conductivity_W_per_m_K": 0.74}, "ground_state": {"method": "r²SCAN", "program": "dft", "energy_above_hull_meV_per_atom": 0, "magnetic_order": "none"}, "run_times": {"this_property": ["r²SCAN relaxation in a fixed cell for the elastic constants, 5 runs (4 atoms, 288 k-points): from 7 s to 58 s (both of those: 4 steps) on 4 vCPUs, summing to 2.2 min."]}}